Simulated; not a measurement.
{"fragment": "CH3CHCH", "formula": "C3H5", "face": "NiAl(100)", "about": "Part of a network of reactions for the thermal atomic layer deposition of NiAl on itself. The slab was cut from the crystal at rev-vdW-DF2's lattice (a = 2.881 Å), and is 8.6 Å thick, with its lowest 57% of atoms held and Al outermost. In rev-vdW-DF2 its surface energy is 26% above that of the lowest face that was tried, (110), at chemical potentials midway between those of the film's equilibria with its two neighbouring solids. In rev-vdW-DF2's tests of this slab with Cl, CO and an adatom, a finer k-mesh than the energies' moved an energy of adsorption by up to 0.02 eV (1.4%), a wider cell (where the site was the same) by 0.007 eV (0.4%), and more held layers by 0.03 eV (1.9%), where the percentages are of those energies' mean size.", "method": "Plane-wave PAW DFT. rev-vdW-DF2 made the structures and vibrations, from starts that learned potentials proposed, and r²SCAN+rVV10, optB88-vdW and RPBE are single points on those structures. optB88-vdW is close kin to rev-vdW-DF2, so their agreement shows little, and RPBE has no dispersion, so it binds large fragments too weakly. A star marks what is adsorbed. Each fragment is alone in its cell on a clean face, where a film that grows is crowded and rough. Energies are electronic, with no zero-point energy unless they say so. The slab is Al48Ni36, with its lowest 48 atoms held, in a cell of 1.00 nm² by 25 Å, with a dipole correction. Its k-mesh is 2×2 shifted for structures and 3×3 shifted for energies, which are extrapolated from a Gaussian smearing of 0.2 eV. Each energy had a search for lower electronic states. rev-vdW-DF2's also tested for a magnet, and the other methods have spin only where it found one. Free molecules and solids were relaxed in rev-vdW-DF2 too, in cells and meshes of their own, and each method has one cutoff for them and the slab. Atoms count as bonded within 1.22 times the sum of their covalent radii plus 0.1 Å, and hollows of different stacking aren't told apart. Wavenumbers are with the slab held still, so by the reduced mass the stretch of a bond to one of its atoms is too low, by up to about half where that atom is much the lighter.", "search": "The learned potential PET-MAD relaxed 112 starts, which were made by docking it at random sites. It then tried 64 changes to the lowest. Another learned potential relaxed 144 more starts. DFT relaxed 2 of the proposed structures.", "known_errors": ["Against 9 binding energies of H, O and small molecules on Ru, Rh and Ir, derived from measurements, the mean absolute error was 0.33 eV (29% of the mean size) in rev-vdW-DF2, 0.49 (43%) in r²SCAN+rVV10, 0.33 (29%) in optB88-vdW and 0.29 (25%) in RPBE. In rev-vdW-DF2, all of them were too strong. RPBE's error is mostly that of NH₃ and two alkanes, which it binds too weakly or not at all. In rev-vdW-DF2, 7 differences between them of over 0.2 eV (0.61 on average) were 25% off, and 100% had the right sign. So rev-vdW-DF2 missed our pass mark (0.2 eV and 25%, with differences under 50% off and 85% right in sign). Trends between faces are barely tested. No measured case had a halogen, a precursor or a large ligand, or was on Mo or a compound.", "A random 75 early fragments were searched again, about three times as hard and from another seed. In rev-vdW-DF2 that found a state over 0.1 eV lower (3% of a mean formation energy) in 6 of them, by at most 0.8 eV. The larger ones among them had had about 50 to 65 starts on PET-MAD, where later ones have 112."], "formation_energy_eV": {"reaction": "3 CH4(g) → CH3CHCH* + 3.5 H2(g)", "rev-vdW-DF2": 1.75, "r²SCAN+rVV10": 2.04, "optB88-vdW": 1.65, "RPBE": 2.72, "range": "1.07 eV, 52% of their mean size (0.39 eV without RPBE)", "signs": "agree"}, "in_rev-vdW-DF2": {"bonded": "C to 2 Al; C to 1 Al", "bonds_to_the_slab_Å": {"C1–Al(s)": [2.0, 2.06], "C3–Al(s)": [2.07]}, "own_bonds_Å": {"C1–H2": 1.11, "C1–C3": 1.55, "C3–H4": 1.11, "C3–C5": 1.53, "C5–H6": 1.11, "C5–H7": 1.1, "C5–H8": 1.12}, "bader_charge_e": -2.01, "bader_charges_e": {"C1": -1.3, "H2": -0.01, "C3": -0.58, "H4": -0.02, "C5": 0.01, "H6": 0.01, "H7": -0.0, "H8": -0.13}, "work_function_eV": {"clean": 4.22, "with_it": 4.09}, "largest_move_of_a_slab_atom_Å": 0.28, "poses_and_their_eV_above_it_on_the_structures_mesh": [["C to 2 Al; C to 1 Al", 0.0], ["C to 2 Al; C to 1 Al; H to 1 Al", 0.01]], "structure_Å": "C1 0.00 0.00 1.54; H2 -0.33 -0.57 2.43; C3 0.47 1.43 1.89; H4 -0.29 1.90 2.55; C5 1.80 1.47 2.66; H6 1.77 0.82 3.56; H7 2.10 2.49 2.95; H8 2.65 1.05 2.06; Al(s) -1.33 0.20 0.05; Al(s) 0.99 -1.16 0.16; Al(s) 0.37 2.53 0.14"}, "run_times": ["a search for a fragment's poses with the learned potential PET-MAD (92 atoms): 332 s on 16 vCPUs (AMD EPYC).", "relaxations with a learned potential, and not DFT (92 atoms): 24 s on one shared H100.", "rev-vdW-DF2 relaxation of a slab, 3 runs (84 to 92 atoms): 52 to 68 s each on 16 vCPUs (AMD EPYC, Intel Xeon).", "rev-vdW-DF2 single point on a slab, with a search for lower electronic states, 3 runs (84 to 92 atoms): 25 to 516 s each on 16 vCPUs (AMD EPYC, Intel Xeon).", "r²SCAN+rVV10 single point on a slab, with a search for lower electronic states, 2 runs (84 to 92 atoms): 161 to 214 s each on 16 vCPUs (Intel Xeon).", "optB88-vdW single point on a slab, with a search for lower electronic states, 2 runs (84 to 92 atoms): 37 to 45 s each on 16 vCPUs (AMD EPYC).", "RPBE single point on a slab, with a search for lower electronic states, 2 runs (84 to 92 atoms): 29 to 58 s each on 16 vCPUs (AMD EPYC, Intel Xeon).", "rev-vdW-DF2 force constants of an adsorbate by finite differences in the DFT code, 2 runs (92 atoms): 608 to 617 s each on 16 vCPUs (AMD EPYC, Intel Xeon)."]}